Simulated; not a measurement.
{"formula": "C2H12ClNNa2O8P2", "space_group": "P2_1/m", "property": "Bader charges", "method": {"name": "r²SCAN+rVV10, with Bader's analysis of the density", "program": "our DFT code", "known_error": "In our tests on over 100 crystals, our DFT code's and VASP's mean charges of an element differed by 0.01 e in the median, and by about 0.3 e at most, in perchlorates, where our DFT code's match a calculation with all the electrons."}, "notes": ["Sites are numbered by element in the order of the structure's list, and are given only where an element's atoms differ by 0.05 e or more.", "A Bader charge is not an oxidation state: in a salt it's usually smaller, and in an alloy it also counts how the atoms share the space.", "Our own script averages the atoms' charges, and gives any maximum of the density on a bond between two like atoms of a non-metal or metalloid to those atoms.", "The remaining notes are on the crystal's structure and ground state.", "The gap in r²SCAN+rVV10 is typically 20 to 30% too narrow, by our tests."], "structure": {"cell": {"a": 5.454, "b": 10.269, "c": 10.202, "beta": 104.71}, "sites": [["Na", "2a", 0, 0, 0], ["Na", "2e", 0.3293, 0.25, 0.9916], ["C", "2e", 0.2373, 0.25, 0.3669], ["C", "2e", 0.2625, 0.25, 0.52], ["P", "4f", 0.3741, 0.0987, 0.317], ["O", "4f", 0.2025, 0.5102, 0.3581], ["O", "4f", 0.2434, 0.0636, 0.8537], ["O", "4f", 0.3381, 0.0953, 0.1665], ["O", "4f", 0.3546, 0.5885, 0.5992], ["N", "2e", 0.9602, 0.25, 0.296], ["H", "2e", 0.4614, 0.25, 0.5759], ["H", "2e", 0.9253, 0.25, 0.1903], ["H", "4f", 0.1308, 0.6707, 0.6736], ["H", "4f", 0.1241, 0.0577, 0.7655], ["H", "4f", 0.1722, 0.1638, 0.5494], ["H", "4f", 0.265, 0.5429, 0.4558], ["H", "4f", 0.3933, 0.0144, 0.8476], ["Cl", "2e", 0.8106, 0.25, 0.9749]], "relaxed_in": "r²SCAN+rVV10", "starting_structure": "a measured one from the Crystallography Open Database"}, "values": {"mean_charges_e": {"Na": 0.89, "C": -0.44, "P": 3.65, "O": -1.46, "N": -1.16, "H": 0.46, "Cl": -0.82}, "charges_of_unlike_sites_e": {"C1": -0.85, "C2": -0.04, "O1": -1.48, "O2": -1.27, "O3": -1.56, "O4": -1.53, "H1": 0.07, "H2": 0.49, "H3": 0.51, "H4": 0.62, "H5": 0.04, "H6": 0.67, "H7": 0.62}, "mean_basin_volumes_Å3": {"Na": 8.3, "C": 9.5, "P": 3.5, "O": 17.6, "N": 12.1, "H": 3.1, "Cl": 35.2}}, "ground_state": {"method": "r²SCAN+rVV10", "program": "our DFT code", "energy_above_hull_meV_per_atom": 76, "magnetic_order": "none"}, "notes_on_the_results": {"notes": ["The basins leave out 3% of the cell, where the density is under 0.001 electrons per bohr³."]}, "run_times": {"this_property": ["Our DFT code, r²SCAN+rVV10 single point with Bader charges (56 atoms, 72 k-points): 34 s on 16 vCPUs (AMD EPYC)."]}}